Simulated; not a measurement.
{"formula": "NbF5", "space_group": "C2/m", "property": "orbital make-up of the electronic states", "method": {"name": "r²SCAN+rVV10, with Löwdin's projections of the states", "program": "our DFT code", "known_error": "In our tests on 61 crystals, our DFT code and VASP agreed within 0.05 eV on a centre and 1 point on a share nine times in ten, but another choice of orbitals often changes a share by 10 to 60% of itself, and typically moves a centre by 0.1 eV, or by 0.3 for an early metal's d and 0.7 for a metal's p."}, "notes": ["Our DFT code projects the states on free atoms' orbitals, made orthogonal by Löwdin's method, and our own script averages over energy, so counts and shares are approximate.", "A shell's centre is the mean energy of the middle 80% of its filled states, over all its element's atoms, and its marks are the means around their 10% and 90% points. Its count includes its share of the bonds, so a formally empty shell has one too.", "What a shell has below the lowest energy that is counted, as in the 2s bands of N, O and F, is left out, so its count can be short.", "Energies are from the valence-band top, and states are counted down to −12 eV. A shell may have gaps between its marks, so its centre is a mean and needn't be a level. Weight in a distant band can pull a mark far out, and the centre too.", "The shares of the highest filled and the lowest empty state are means over any states that are degenerate with them. Those within 0.3 eV can differ, since a flatter band nearby can outweigh that state.", "The rest of the states lies in shells that aren't named, such as most elements' outer s, or in no orbital, as between the atoms. Most metals' empty p shells aren't projected on, so their neighbours' counts and shares take in part of that weight.", "The remaining notes are on the crystal's structure and ground state.", "In a crystal of molecules, the gap in r²SCAN+rVV10 was typically 35 to 45% narrower than by G₀W₀ in our tests."], "structure": {"cell": {"a": 9.361, "b": 14.164, "c": 4.869, "beta": 98.75}, "sites": [["Nb", "4g", 0, 0.2061, 0], ["Nb", "4i", 0.2633, 0, 0.7387], ["F", "4i", 0.1273, 0, 0.4196], ["F", "4i", 0.3497, 0, 0.1117], ["F", "8j", 0.1138, 0.1873, 0.3436], ["F", "8j", 0.1218, 0.2911, 0.8718], ["F", "8j", 0.1237, 0.0966, 0.8788], ["F", "8j", 0.1277, 0.4017, 0.3585]], "relaxed_in": "r²SCAN+rVV10", "starting_structure": "a calculated one from the Materials Project"}, "values": {"filled_shells": {"Nb 4d": {"electrons_per_atom": 2.2, "centre_eV": -2.89, "lower_mark_eV": -4.2, "upper_mark_eV": -1.8}, "F 2p": {"electrons_per_atom": 5.4, "centre_eV": -1.43, "lower_mark_eV": -3.3, "upper_mark_eV": -0.2}}, "shares_within_0.3_eV_of_the_valence_band_top_percent": {"F 2p": 99, "Nb 4d": 1, "the rest": 1}, "shares_within_0.3_eV_of_the_conduction_band_bottom_percent": {"Nb 4d": 77, "F 2p": 20, "the rest": 3}, "shares_of_the_highest_filled_state_percent": {"F 2p": 99, "Nb 4d": 1}, "shares_of_the_lowest_empty_state_percent": {"Nb 4d": 78, "F 2p": 19, "the rest": 3}}, "ground_state": {"method": "r²SCAN+rVV10", "program": "our DFT code", "energy_above_hull_meV_per_atom": 0, "magnetic_order": "none"}, "run_times": {"this_property": ["Our DFT code, r²SCAN+rVV10 single point with density of states (24 atoms, 80 k-points, 588-point k-mesh for the density of states): 45 s on 16 vCPUs (AMD EPYC)."]}}